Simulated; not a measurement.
{"formula": "Rb2Y2NpS6", "space_group": "C2/m", "property": "electric field gradients and quadrupole couplings", "method": {"name": "r²SCAN+rVV10", "program": "dft", "known_error": "In our tests on 74 crystals, none a known magnet or with a U, 83 quadrupole couplings lay typically 10% from the measured ones, but small ones can be far off, and in four salts with nearly degenerate d orbitals Fe's Mössbauer splittings were mostly 1.6 to 3 times too large."}, "notes": ["The gradients are for atoms at rest. Vzz is the tensor's principal value of largest size. A coupling is the size of eQVzz/h, for the isotope's tabulated quadrupole moment Q (Stone, IAEA, INDC(NDS)-0833, 2021). A site's number counts its element's sites in the structure's order.", "Spin–orbit coupling is left out, which can move the gradients at and beside Np. In our tests it moved some heavy elements' by next to nothing, and Bi's in Bi₂Se₃ by over half.", "The gradients are those of the magnetic state, whose order, uneven filling of the orbitals or slight distortion can give a site a gradient or an asymmetry that the structure's symmetry forbids. Where it makes a site's atoms differ, the largest is given. An NQR line leaves out the hyperfine field of that order, which would split it.", "The remaining notes are on the crystal's structure and ground state.", "A partly filled 5f shell has several states in r²SCAN, and a calculation can end in one that is up to 0.1 eV per atom above the lowest, with another gap and another ranking of the magnetic orders.", "The ground state's moments on neptunium are the spins alone, without the orbital moments that spin–orbit coupling brings. The real moments on neptunium, and their order, may be quite different, or they may vanish.", "r²SCAN puts the filled 5f levels of neptunium too high and the empty ones too low, so the real gap may be much wider than r²SCAN's.", "With spin–orbit coupling a gap in r²SCAN+rVV10 is usually too narrow, so it needn't be nearer the real one than the gap without.", "r²SCAN+rVV10 can choose the wrong magnetic order, or give one to a crystal that really has none."], "caution": "Some of these results are doubtful; see the notes after them.", "structure": {"cell": {"a": 6.939, "b": 12.005, "c": 8.094, "beta": 106.87}, "sites": [["Rb", "4g", 0, 0.1689, 0], ["Y", "4h", 0, 0.3338, 0.5], ["Np", "2c", 0, 0, 0.5], ["S", "4i", 0.2634, 0, 0.3111], ["S", "8j", 0.2276, 0.1648, 0.6889]], "relaxed_in": "r²SCAN+rVV10", "starting_structure": "a calculated one from the Alexandria database"}, "values": {"sites": {"Rb": {"Vzz_1e21_V_per_m2": -5.45, "asymmetry": 0.07, "Vzz_axis": "at 43° to its shortest bond (to S)", "isotope": "87Rb", "quadrupole_coupling_size_MHz": 17.6, "highest_NQR_line_MHz": 8.81}, "Y": {"Vzz_1e21_V_per_m2": 2.53, "asymmetry": 0.14}, "Np": {"Vzz_1e21_V_per_m2": null}, "S1": {"Vzz_1e21_V_per_m2": 0.23, "asymmetry": 0.96, "isotope": "33S", "quadrupole_coupling_size_MHz": 0.388, "highest_NQR_line_MHz": 0.222}, "S2": {"Vzz_1e21_V_per_m2": -0.32, "asymmetry": 0.44, "isotope": "33S", "quadrupole_coupling_size_MHz": 0.541, "highest_NQR_line_MHz": 0.279}}}, "ground_state": {"method": "r²SCAN+rVV10", "program": "dft", "energy_above_hull_meV_per_atom": 3, "magnetic_order": "antiferromagnetic"}, "notes_on_the_results": {"notes": ["In 10²¹ V/m², Vzz comes out as +14.8 (asymmetry 0.13) at Np. That isn't given as a value, since the f shell may be partly filled, and this calculation can't be relied on for which of its orbitals are filled.", "Where the asymmetry is near 1, Vzz's sign and axis say little."]}, "run_times": {"this_property": ["r²SCAN+rVV10 single point with electric field gradients (22 atoms, 60 k-points, spin-polarised): 66 s on 16 vCPUs (AMD EPYC)."]}}